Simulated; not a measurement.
{"formula": "MnCr2SnO6", "space_group": "R3", "property": "refractive index and optical absorption", "method": {"name": "r²SCAN+U by independent particles, moved to HSE06's gap, without excitons, local fields, phonons or spin–orbit coupling", "program": "dft", "known_error": "We have no test on magnets, and in our tests on 54 other crystals with direct gaps over 1.2 eV, it missed the refractive index measured below the gap by 3% on average."}, "notes": ["In a magnet one shift for all transitions is crude, and those within an ion's own shell, which colour many such crystals, are missing.", "The onsets share the error of HSE06's gap. In our tests on 44 magnetic insulators of 3d metals, HSE06 missed the measured gap, mostly an edge of absorption, by 0.7 eV on average, and was usually too wide.", "The remaining notes are on the crystal's structure and ground state.", "In our tests on oxides, the gap in r²SCAN with a U missed measured ones by 0.5 eV on average, and was about as often too wide as too narrow.", "r²SCAN+U can choose the wrong magnetic order, or give one to a crystal that really has none."], "values": {"refractive_index_at_long_wavelengths": 2.15, "electronic_permittivity": 4.63, "refractive_index_at_589_nm": 2.22, "refractive_index_at_589_nm_by_polarisation": {"across c": 2.23, "along c": 2.21}, "birefringence_at_long_wavelengths": 0.019, "birefringence_at_589_nm": 0.016, "abbe_number": 21, "onset_of_direct_absorption_at_1_per_μm_eV": 3.8, "onset_above_band_gap_eV": 0.46, "onset_of_direct_absorption_at_10_per_μm_eV": 4.05, "direct_absorption_at_589_nm_per_μm": 0, "efficiency_of_an_ideal_solar_cell_0.5_μm_thick_by_direct_absorption_percent": 0.4}, "structure": {"cell": {"a": 5.184, "c": 13.836}, "sites": [["Mn", "3a", 0, 0, 0], ["Cr", "3a", 0, 0, 0.2136], ["Cr", "3a", 0, 0, 0.7147], ["Sn", "3a", 0, 0, 0.5099], ["O", "9b", 0.0369, 0.3497, 0.7872], ["O", "9b", 0.0584, 0.7022, 0.2837]], "relaxed_in": "r²SCAN+U (U = 1.7 eV on Mn and 1 eV on Cr)", "starting_structure": "a calculated one from the Alexandria database"}, "ground_state": {"method": "r²SCAN+U", "program": "dft", "energy_above_hull_meV_per_atom": 81, "magnetic_order": "ferrimagnetic"}, "notes_on_the_results": {"notes": ["Every transition is moved up by 0.95 eV, which makes the least direct gap 3.37 eV, as in HSE06. The band gap in HSE06 is 3.34 eV, and without phonons nothing is absorbed between the two.", "The transition across r²SCAN+U's least direct gap, at Γ, is weak: its Kane energy 2|p|²/m is 0.02 eV, as a mean over polarisations (0.04 across c and 0.00 along c). That is summed over the 2 transitions within about 0.03 eV of the lowest. The first transition at that point whose mean Kane energy is 1 eV or more lies 1.23 eV higher.", "Direct absorption that is under 1 per μm, but can still matter in a thick piece, begins at the least direct gap of 3.37 eV.", "The polarisations' onsets lie close together: their spread, from where one reaches 1 per μm to where all do, is 0.03 eV.", "Up to 10 eV, the mean ε₂, smoothed by 0.1 eV, has peaks of 3.1 at 4.7 eV, 5.7 at 6.8 eV and 5.5 at 7.7 eV."]}, "run_times": {"this_property": ["HSE06 single point with band energies (10 atoms, 4×4×4 k-mesh, bands at 2 k-points, spin-polarised): 32 s on 16 vCPUs (AMD EPYC).", "r²SCAN+U single point with independent-particle optics, 2 runs (10 atoms, 7×7×7 k-mesh, spin-polarised): 98 s (1 k-point for the optics, 29 empty bands) and 25 min (41 empty bands, k·p interpolation between the k-points) on 4 vCPUs (AMD EPYC).", "Together these used 1.9 vCPU-hours."]}}